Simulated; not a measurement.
{"formula": "MgZr3Mn2", "space_group": "P4/mmm", "property": "electric field gradients and quadrupole couplings", "method": {"name": "r²SCAN", "program": "dft", "known_error": "In our tests on 74 crystals, none a known magnet or with a U, 83 quadrupole couplings lay typically 10% from the measured ones, but small ones can be far off, and in four salts with nearly degenerate d orbitals Fe's Mössbauer splittings were mostly 1.6 to 3 times too large."}, "notes": ["The gradients are for atoms at rest. Vzz is the tensor's principal value of largest size. A coupling is the size of eQVzz/h, for the isotope's tabulated quadrupole moment Q (Stone, IAEA, INDC(NDS)-0833, 2021). A site's number counts its element's sites in the structure's order.", "The gradients are those of the magnetic state, whose order, uneven filling of the orbitals or slight distortion can give a site a gradient or an asymmetry that the structure's symmetry forbids. Where it makes a site's atoms differ, the largest is given. An NQR line leaves out the hyperfine field of that order, which would split it.", "The remaining notes are on the crystal's structure and ground state.", "r²SCAN can give a metal moments that are too large, or that the real one lacks, and can choose the wrong order.", "r²SCAN's large moments on Mn made several metals' volumes over 5% too large in our tests."], "caution": "Some of these results are doubtful; see the notes after them.", "values": {"sites": {"Mg": {"Vzz_1e21_V_per_m2": -1.53, "asymmetry": 0.0, "isotope": "25Mg", "quadrupole_coupling_size_MHz": 7.37, "highest_NQR_line_MHz": 2.21}, "Zr1": {"Vzz_1e21_V_per_m2": -3.4, "asymmetry": 0.0, "isotope": "91Zr", "quadrupole_coupling_size_MHz": 14.5, "highest_NQR_line_MHz": 4.34}, "Zr2": {"Vzz_1e21_V_per_m2": -1.56, "asymmetry": 0.0, "isotope": "91Zr", "quadrupole_coupling_size_MHz": 6.64, "highest_NQR_line_MHz": 1.99}, "Mn": {"Vzz_1e21_V_per_m2": -2.12, "asymmetry": 0.0, "Vzz_axis": "along c", "isotope": "55Mn", "quadrupole_coupling_size_MHz": 16.9, "highest_NQR_line_MHz": 5.08}}}, "structure": {"cell": {"a": 3.069, "c": 12.984}, "sites": [["Mg", "1a", 0, 0, 0], ["Zr", "1d", 0.5, 0.5, 0.5], ["Zr", "2h", 0.5, 0.5, 0.1947], ["Mn", "2g", 0, 0, 0.3437]], "relaxed_in": "r²SCAN", "starting_structure": "a calculated one from the Alexandria database"}, "ground_state": {"method": "r²SCAN", "program": "dft", "energy_above_hull_meV_per_atom": 86, "magnetic_order": "ferrimagnetic", "kind_of_order_is_decided_in_this_method": false}, "notes_on_the_results": {"notes": ["By Löwdin's projections, Mn's d orbitals hold 5.52 electrons, and dxy + dx²−y² − (dxz + dyz)/2 − dz² is −0.02, with z along the axis of Vzz. These counts move charge from anions to cations, so they compare only between sites with like neighbours, and to about 0.03 electron. A positive imbalance makes Vzz more positive, but uneven p orbitals, which aren't counted, often outweigh it.", "At Mg, Zr1 and Zr2, a coarser mesh of k-points may change the gradient by up to a quarter, or by 0.04 × 10²¹ V/m² where it is small.", "The remaining notes are on the crystal's structure and ground state.", "The crystal's relaxation moved far from the starting structure.", "The magnetic order is undecided, since the lowest states are too close to rank with confidence."]}, "run_times": {"this_property": ["r²SCAN single point with electric field gradients, 2 runs (6 atoms, spin-polarised): 23 s (1,536 k-points) and 26 s (3,200 k-points) on 16 vCPUs (AMD EPYC).", "r²SCAN single point (6 atoms, 784 k-points, spin-polarised): 71 s on 4 vCPUs (Intel Xeon).", "Together these used 18 vCPU-minutes."]}}